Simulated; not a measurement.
{"formula": "Y4Zr2Sn3N3", "space_group": "C2/c", "property": "Bader charges", "method": {"name": "r²SCAN, with Bader's analysis of the density", "program": "our DFT code", "known_error": "In our tests on over 100 crystals, our DFT code's and VASP's mean charges of an element differed by 0.01 e in the median, and by about 0.3 e at most, in perchlorates, where our DFT code's match a calculation with all the electrons."}, "notes": ["A Bader charge is not an oxidation state: in a salt it's usually smaller, and in an alloy it also counts how the atoms share the space.", "Our own script averages the atoms' charges, and gives any maximum of the density on a bond between two like atoms of a non-metal or metalloid to those atoms.", "Electrons between the atoms, as in an electride, count as an atom's unless the density has a maximum there.", "The values leave out spin–orbit coupling."], "structure": {"cell": {"a": 10.447, "b": 6.047, "c": 15.259, "beta": 103.33}, "sites": [["Y", "8f", 0.1137, 0.0785, 0.0893], ["Y", "8f", 0.2175, 0.0861, 0.4107], ["Zr", "8f", 0.0592, 0.415, 0.9225], ["Sn", "4e", 0, 0.8776, 0.25], ["Sn", "8f", 0.1476, 0.436, 0.2487], ["N", "4c", 0.25, 0.25, 0], ["N", "8f", 0.0797, 0.2601, 0.5]], "relaxed_in": "r²SCAN", "starting_structure": "a calculated one from the Open Quantum Materials Database"}, "values": {"mean_charges_e": {"Y": 1.62, "Zr": 1.53, "Sn": -1.16, "N": -2.02}, "mean_basin_volumes_Å3": {"Y": 15.3, "Zr": 15.5, "Sn": 32.4, "N": 15.1}}, "ground_state": {"method": "r²SCAN", "program": "our DFT code", "energy_above_hull_meV_per_atom": 124, "magnetic_order": "none"}, "run_times": {"this_property": ["Our DFT code, r²SCAN single point with Bader charges (24 atoms, 192 k-points): 51 s on 16 vCPUs (Intel Xeon)."]}}